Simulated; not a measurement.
{"subject": "A step of wet etching: the Hf–O bond of Hf(OH)₃–OHf(OH)₃, attacked in water by HF, with no further water molecules", "context": "The cluster is a free molecule that stands for one site of HfO₂, with no lattice to hold it. A metal starts with at most four neighbours here, fewer than it has in many solids, and so may react far more easily than its film. Its levels include its uptake of water, which is taken to be fast, so they aren't like for like with a nonmetal's. It can take up only the case's own few waters, which it shares with any second metal, so it may still have too few. The etchant is met in dilute HF. Clusters and etchants are crossed systematically, so this needn't be a workable etch, and one step's rate isn't a film's etch rate.", "cluster_smiles": "[OH][Hf]([OH])([OH])[O:2][Hf:1]([OH])([OH])[OH]", "etchant_smiles": "[FH:3]", "numbered_atoms": "1 is the centre, 2 leaves it, and 3 or an atom like it attacks. Protons on N, O, S and halogens are free to move, so the names are of the starting forms.", "total_charge": 0, "method": {"search": "A learned potential (OrbMol-v2), with a correction for the solvent that we fitted to DFT, searched at random for the complexes, intermediates and saddles, with protons passing directly or by way of the other molecules. It kept only paths on which the named etchant breaks the named bond, though a water may bind the centre too, and which leave the cluster's other bonds whole. So an attack by another of the molecules, on another bond or on a capping group may be faster. It also left out structures with a further bridge to a metal, which can be much lower. Most of that search ran on a quicker network that we taught to copy the potential, which then refined the lowest. A second search tried more of the waters on each metal, and other ways of sharing them and their protons, at the minima and saddles of the likelier paths, and a third did so again at those that then seemed to decide the barrier. DFT converged those that seemed clearly lower, and ωB97M-V chose among them. B3LYP-D4 binds each of a metal's ligands about 10 kJ/mol more weakly than ωB97M-V. That, and its liking for H₃O⁺, were then allowed for in choosing those forms, the paths and the side wells. All structures are closed shells, so no path by way of radicals, or of the solid's own electrons and holes, was searched.", "structures_and_vibrations": "B3LYP-D4 in PySCF, in a C-PCM continuum of water with SMD's radii (but at least 2 Å for metals), then converged the lowest candidates, followed each saddle downhill to both its ends by relaxations in short steps, and gave the vibrations, by differences of its forces. Its basis is def2-SVP on H to F, and def2-TZVP on heavier atoms without the main groups' f functions, with diffuse functions on N, chalcogens and halogens. Every structure, vibration and energy here is from DFT or beyond. ", "energies": "Final energies are single points by PySCF, in the def2-TZVPD basis with density fitting, in SMD's continuum of water at 25 °C, with SMD18's radii for Br and I and at least 2 Å for each metal. Elements past Kr have def2's scalar-relativistic core potentials, and there is no other relativity, no spin–orbit coupling and no counterpoise correction. The second continuum is C-PCM, with 1.2 times the van der Waals radii (1.32 Å for H, and at least 2.4 Å for metals) and no surface tensions. The values in a vacuum are on the same structures. There most ions with two or more negative charges don't bind their last electrons, which only the basis holds in. CCSD(T) is a composite estimate of its basis limit in a vacuum, with ωB97M-V's solvation energy added: Hartree–Fock in quadruple zeta, MP2's correlation extrapolated from triple and quadruple zeta (both by PySCF), and Psi4's DLPNO-CCSD(T) less its local MP2 in triple zeta, with its normal cut-offs, but for a tight one on pairs and looser ones on triples. The bases are jun-cc-pV(n+d)Z for H, B to F and Al to Cl, cc-pwCVnZ for the d block, and aug-cc-pwCVnZ less its highest diffuse shell for the heavier p block, with core potentials from Cu on. The d block's outer cores and the heavier p block's d shells are correlated, and other cores are frozen. On 14 small reactions of ours, the local approximation was 0.014 eV (0.6% of their mean size) from canonical CCSD(T) on average, and at most 0.04 eV (3%), and bound every complex a little too weakly.", "charges_and_bond_orders": "Charges, Wiberg's bond orders (both in intrinsic atomic orbitals) and frontier levels are ωB97M-V's in SMD. Atoms are numbered by their lines in that point's own structure, and angles are in degrees.", "free_energies": "A free energy adds to each method's energy the zero-point and thermal terms of a rigid rotor and harmonic oscillator, with Grimme's free-rotor entropy for soft modes, at 1 mol/L. Each state is the lowest arrangement that was found for it, with no symmetry number or entropy of conformers, so values are for one bond. Changes of conformer and of hydrogen bonds, the moves of protons away from an intermediate's centre or within the reactants' and products' complexes, and a metal's uptake of water are all taken to be fast.", "barriers_and_rates": "The barrier is the largest rise in free energy along the path, from the separate reactants, their complex, or any intermediate that is reached before that rise's top. B3LYP-D4, with estimated thermal terms, judges which minima off the path are so reached. But where such a minimum seemed deep enough to raise the barrier, and its way in lay within about 30 kJ/mol of that top, ωB97M-V at 25 °C settles it for all methods. Every method's barrier is along the path that is lowest by ωB97M-V, which needn't be its own lowest. Rates are Eyring's, with no tunnelling or recrossing. The continuum is that of pure water at 25 °C at every temperature, which is a rough stand-in for a hot or concentrated bath, and its own entropy is counted in the energy. Bringing molecules together costs a gas's entropy here, so a barrier from the separate reactants probably grows too fast with temperature, by roughly 15 kJ/mol in 100 K, and these rates give no reliable activation energy."}, "known_errors": "These calculations missed their check against measurements, in every method. On 31 measured rates of molecules in water, ωB97M-V's barriers are 13 kJ/mol (17%) off on average, which is over a hundredfold in rate. It orders 49 of 53 clearly different pairs of molecules' rates rightly, but its differences are about as far off as the measured ones are large. Against 19 etch rates of Si, Ge and their compounds, each taken as one site's barrier, it's 27 kJ/mol (30%) off, and orders only 16 of 21 clear pairs rightly, so it doesn't predict selectivities. Its 22 activation energies are 30 kJ/mol (51%) too low on average. No molecule tested an oxidation, fluoride's attack on Si, or any bond of Si or Ge but Si–O, and nothing tested HfO₂, ZrO₂, a low-k film or any III–V compound but AlN. For metals, ωB97M-V's barriers are 15 kJ/mol (29%) too low on average for eight exchanges on dissolved Al and Ga. Against nine etch rates of metals' oxides they are 44 (54%) too low, and order only 8 of 14 clear pairs rightly. In our own tests, three new searches in place of the one, with an earlier and less thorough way of following them up, moved 102 barriers by 4 kJ/mol (6%) on average, 13 of them by over 10, and by at most 26. Converging and vibrating the structures again in a triple-zeta basis on every atom moved 21 smaller cases' barriers by 1.2 kJ/mol (1.4%) on average, and by at most 4. The forces leave out the grid's response. Adding it, on a finer grid, moved 34 structures' free energies by 0.3 kJ/mol on average (0.4% of a typical barrier), and by at most 3.", "separate_reactants": {"about": "The zero of every level is the cluster alone at 1 mol/L, and the etchant together with its waters at 1 mol/L, each in the continuum. Its metal has taken up no more water there, so the other levels include any that it then binds.", "cluster": {"centre": "Hf6", "centre's_charge": 1.86, "centre's_neighbours": [{"atoms": "Hf6–O5", "group": "O(Hf), which leaves", "length_ang": 1.968, "bond_order": 0.92, "charge": -0.86, "hydrogen_bonds_accepted": 0}, {"atoms": "Hf6–O7", "group": "OH", "length_ang": 1.984, "bond_order": 0.88, "charge": -0.87, "hydrogen_bonds_accepted": 0, "angle_from_the_leaving_atom": 113}, {"atoms": "Hf6–O8", "group": "OH", "length_ang": 2.009, "bond_order": 0.8, "charge": -0.87, "hydrogen_bonds_accepted": 1, "angle_from_the_leaving_atom": 103}, {"atoms": "Hf6–O9", "group": "OH", "length_ang": 1.998, "bond_order": 0.85, "charge": -0.88, "hydrogen_bonds_accepted": 0, "angle_from_the_leaving_atom": 109}], "highest_filled_eV": -10.87, "lowest_empty_eV": 0.514}, "etchant_with_its_waters": {"molecules": "HF", "highest_filled_eV": -14.328}}, "mechanism": "binding first: the metal takes a new group, beside its waters or in place of one, and the bond breaks afterwards", "lowest_path_found": [{"point": "the reactants' complex", "molecules": "Hf₂H₆O₇ + HF", "free_energy_at_25_C_kJ_per_mol": {"ωB97M-V": -15.3, "PBE0-D3(BJ)": -21.8, "r²SCAN-D4": -23.2, "LC-ωPBE-D3(BJ)": -18.2, "ωB97M-V in C-PCM": -13.7}, "energy_without_thermal_terms_by_ωB97M-V_kJ_per_mol": -49.6, "centre": "Hf6", "centre's_charge": 1.9, "centre's_neighbours": [{"atoms": "Hf6–O5", "group": "O(Hf), which leaves", "length_ang": 1.95, "bond_order": 0.96, "charge": -0.84, "hydrogen_bonds_accepted": 0}, {"atoms": "Hf6–O7", "group": "OH", "length_ang": 2.053, "bond_order": 0.67, "charge": -0.8, "hydrogen_bonds_accepted": 1, "angle_from_the_leaving_atom": 107}, {"atoms": "Hf6–O8", "group": "OH", "length_ang": 1.987, "bond_order": 0.89, "charge": -0.86, "hydrogen_bonds_accepted": 0, "angle_from_the_leaving_atom": 108}, {"atoms": "Hf6–O9", "group": "OH", "length_ang": 1.98, "bond_order": 0.89, "charge": -0.87, "hydrogen_bonds_accepted": 0, "angle_from_the_leaving_atom": 112}], "imaginary_modes_counted_as_real_per_cm": ["7i"]}, {"point": "saddle 1", "what": "Between the two ends of its descents, Hf6–F10 forms and H17 moves from F10 to O1.", "unstable_mode_per_cm": "67i", "that_mode_mostly_changes": ["Hf6–F10"], "free_energy_at_25_C_kJ_per_mol": {"ωB97M-V": -9.5, "PBE0-D3(BJ)": -12.6, "r²SCAN-D4": -16.7, "LC-ωPBE-D3(BJ)": -10.7, "ωB97M-V in C-PCM": -11.7}, "energy_without_thermal_terms_by_ωB97M-V_kJ_per_mol": -45.4, "centre": "Hf6", "centre's_charge": 1.84, "centre's_neighbours": [{"atoms": "Hf6–O5", "group": "O(Hf), which leaves", "length_ang": 1.979, "bond_order": 0.86, "charge": -0.85, "hydrogen_bonds_accepted": 0}, {"atoms": "Hf6–O7", "group": "OH", "length_ang": 2.001, "bond_order": 0.83, "charge": -0.9, "hydrogen_bonds_accepted": 0, "angle_from_the_leaving_atom": 110}, {"atoms": "Hf6–O8", "group": "OH", "length_ang": 1.997, "bond_order": 0.84, "charge": -0.89, "hydrogen_bonds_accepted": 0, "angle_from_the_leaving_atom": 111}, {"atoms": "Hf6–O9", "group": "OH", "length_ang": 1.987, "bond_order": 0.9, "charge": -0.85, "hydrogen_bonds_accepted": 0, "angle_from_the_leaving_atom": 111}, {"atoms": "Hf6–F10", "group": "FH", "length_ang": 3.156, "bond_order": 0.05, "charge": -0.57, "hydrogen_bonds_accepted": 0, "angle_from_the_leaving_atom": 83}], "other_changing_bonds": [{"atoms": "O1–H17", "length_ang": 1.394, "bond_order": 0.26}, {"atoms": "F10–H17", "length_ang": 1.02, "bond_order": 0.54}]}, {"point": "intermediate 1", "what": "an intermediate with the bond whole, and a new group other than water on the metal", "molecules": "Hf₂H₇O₇F", "free_energy_at_25_C_kJ_per_mol": {"ωB97M-V": -85.5, "PBE0-D3(BJ)": -80.0, "r²SCAN-D4": -88.3, "LC-ωPBE-D3(BJ)": -85.6, "ωB97M-V in C-PCM": -96.9}, "energy_without_thermal_terms_by_ωB97M-V_kJ_per_mol": -131.2, "centre": "Hf6", "centre's_charge": 1.84, "centre's_neighbours": [{"atoms": "Hf6–O5", "group": "O(Hf), which leaves", "length_ang": 1.995, "bond_order": 0.82, "charge": -0.86, "hydrogen_bonds_accepted": 0}, {"atoms": "Hf6–O7", "group": "OH₂", "length_ang": 2.278, "bond_order": 0.34, "charge": -0.72, "hydrogen_bonds_accepted": 0, "angle_from_the_leaving_atom": 85}, {"atoms": "Hf6–O8", "group": "OH", "length_ang": 2.015, "bond_order": 0.8, "charge": -0.9, "hydrogen_bonds_accepted": 0, "angle_from_the_leaving_atom": 120}, {"atoms": "Hf6–O9", "group": "OH", "length_ang": 2.013, "bond_order": 0.8, "charge": -0.9, "hydrogen_bonds_accepted": 0, "angle_from_the_leaving_atom": 119}, {"atoms": "Hf6–F10", "group": "F", "length_ang": 1.991, "bond_order": 0.69, "charge": -0.58, "hydrogen_bonds_accepted": 0, "angle_from_the_leaving_atom": 97}]}, {"point": "saddle 2", "what": "Between the two ends of its descents, H14 moves from O7 to O5.", "unstable_mode_per_cm": "1269i", "that_mode_mostly_changes": ["O7–H14", "O5–H14"], "free_energy_at_25_C_kJ_per_mol": {"ωB97M-V": -17.2, "PBE0-D3(BJ)": -19.0, "r²SCAN-D4": -29.0, "LC-ωPBE-D3(BJ)": -21.5, "ωB97M-V in C-PCM": -24.2}, "energy_without_thermal_terms_by_ωB97M-V_kJ_per_mol": -55.6, "centre": "Hf6", "centre's_charge": 1.88, "centre's_neighbours": [{"atoms": "Hf6–O5", "group": "OH(Hf), which leaves", "length_ang": 2.169, "bond_order": 0.47, "charge": -0.85, "hydrogen_bonds_accepted": 0}, {"atoms": "Hf6–O7", "group": "OH", "length_ang": 2.203, "bond_order": 0.44, "charge": -0.84, "hydrogen_bonds_accepted": 1, "angle_from_the_leaving_atom": 64}, {"atoms": "Hf6–O8", "group": "OH", "length_ang": 1.977, "bond_order": 0.9, "charge": -0.86, "hydrogen_bonds_accepted": 0, "angle_from_the_leaving_atom": 106}, {"atoms": "Hf6–O9", "group": "OH", "length_ang": 1.978, "bond_order": 0.9, "charge": -0.87, "hydrogen_bonds_accepted": 0, "angle_from_the_leaving_atom": 91}, {"atoms": "Hf6–F10", "group": "F", "length_ang": 1.986, "bond_order": 0.69, "charge": -0.58, "hydrogen_bonds_accepted": 0, "angle_from_the_leaving_atom": 143}], "other_changing_bonds": [{"atoms": "O5–H14", "length_ang": 1.188, "bond_order": 0.42}, {"atoms": "O7–H14", "length_ang": 1.251, "bond_order": 0.37}]}, {"point": "intermediate 2", "what": "an intermediate with the bond whole, and a new group other than water on the metal", "molecules": "Hf₂H₇O₇F", "free_energy_at_25_C_kJ_per_mol": {"ωB97M-V": -69.0, "PBE0-D3(BJ)": -60.5, "r²SCAN-D4": -68.5, "LC-ωPBE-D3(BJ)": -70.0, "ωB97M-V in C-PCM": -66.7}, "energy_without_thermal_terms_by_ωB97M-V_kJ_per_mol": -109.2, "centre": "Hf6", "centre's_charge": 1.83, "centre's_neighbours": [{"atoms": "Hf6–O5", "group": "OH(Hf), which leaves", "length_ang": 2.237, "bond_order": 0.39, "charge": -0.8, "hydrogen_bonds_accepted": 0}, {"atoms": "Hf6–O7", "group": "OH", "length_ang": 1.997, "bond_order": 0.84, "charge": -0.89, "hydrogen_bonds_accepted": 0, "angle_from_the_leaving_atom": 87}, {"atoms": "Hf6–O8", "group": "OH", "length_ang": 2.02, "bond_order": 0.79, "charge": -0.91, "hydrogen_bonds_accepted": 0, "angle_from_the_leaving_atom": 87}, {"atoms": "Hf6–O9", "group": "OH", "length_ang": 2.016, "bond_order": 0.8, "charge": -0.9, "hydrogen_bonds_accepted": 0, "angle_from_the_leaving_atom": 86}, {"atoms": "Hf6–F10", "group": "F", "length_ang": 1.998, "bond_order": 0.68, "charge": -0.58, "hydrogen_bonds_accepted": 0, "angle_from_the_leaving_atom": 179}], "imaginary_modes_counted_as_real_per_cm": ["9i"]}, {"point": "saddle 3", "what": "Between the two ends of its descents, Hf6–O5 breaks.", "unstable_mode_per_cm": "85i", "that_mode_mostly_changes": ["O5–Hf6"], "free_energy_at_25_C_kJ_per_mol": {"ωB97M-V": -22.7, "PBE0-D3(BJ)": -22.5, "r²SCAN-D4": -28.0, "LC-ωPBE-D3(BJ)": -24.2, "ωB97M-V in C-PCM": -14.3}, "energy_without_thermal_terms_by_ωB97M-V_kJ_per_mol": -64.8, "note": "By ωB97M-V, with the thermal terms, it lies under a neighbouring minimum, and so is no barrier from that side.", "centre": "Hf6", "centre's_charge": 1.89, "centre's_neighbours": [{"atoms": "Hf6–O5", "group": "OH(Hf), which leaves", "length_ang": 3.397, "bond_order": 0.04, "charge": -0.84, "hydrogen_bonds_accepted": 0}, {"atoms": "Hf6–O7", "group": "OH", "length_ang": 1.971, "bond_order": 0.91, "charge": -0.88, "hydrogen_bonds_accepted": 0, "angle_from_the_leaving_atom": 76}, {"atoms": "Hf6–O8", "group": "OH", "length_ang": 1.988, "bond_order": 0.9, "charge": -0.86, "hydrogen_bonds_accepted": 0, "angle_from_the_leaving_atom": 174}, {"atoms": "Hf6–O9", "group": "OH", "length_ang": 1.966, "bond_order": 0.92, "charge": -0.88, "hydrogen_bonds_accepted": 0, "angle_from_the_leaving_atom": 77}, {"atoms": "Hf6–F10", "group": "F", "length_ang": 1.983, "bond_order": 0.68, "charge": -0.59, "hydrogen_bonds_accepted": 0, "angle_from_the_leaving_atom": 67}], "other_imaginary_modes_counted_as_real_per_cm": ["36i"]}, {"point": "the products' complex", "molecules": "HfH₄O₄ + HfH₃O₃F", "free_energy_at_25_C_kJ_per_mol": {"ωB97M-V": -20.8, "PBE0-D3(BJ)": -24.9, "r²SCAN-D4": -28.2, "LC-ωPBE-D3(BJ)": -23.2, "ωB97M-V in C-PCM": -4.1}, "energy_without_thermal_terms_by_ωB97M-V_kJ_per_mol": -70.7, "centre": "Hf6", "centre's_charge": 1.94, "centre's_neighbours": [{"atoms": "Hf6–O5", "group": "OH(Hf), which leaves", "length_ang": 4.041, "bond_order": 0, "charge": -0.85, "hydrogen_bonds_accepted": 1}, {"atoms": "Hf6–O7", "group": "OH", "length_ang": 2.007, "bond_order": 0.79, "charge": -0.86, "hydrogen_bonds_accepted": 1}, {"atoms": "Hf6–O8", "group": "OH", "length_ang": 1.965, "bond_order": 0.93, "charge": -0.87, "hydrogen_bonds_accepted": 0}, {"atoms": "Hf6–O9", "group": "OH", "length_ang": 1.965, "bond_order": 0.92, "charge": -0.88, "hydrogen_bonds_accepted": 0}, {"atoms": "Hf6–F10", "group": "F", "length_ang": 1.974, "bond_order": 0.73, "charge": -0.56, "hydrogen_bonds_accepted": 0}], "imaginary_modes_counted_as_real_per_cm": ["48i"]}], "barrier": {"at_25_C_kJ_per_mol": {"ωB97M-V": 68.3, "PBE0-D3(BJ)": 60.9, "r²SCAN-D4": 60.3, "LC-ωPBE-D3(BJ)": 64.1, "ωB97M-V in C-PCM": 92.7}, "range_over_the_methods_kJ_per_mol": 32.4, "that_range_as_percent_of_ωB97M-V's_barrier": 47, "by_ωB97M-V_it_runs": "from intermediate 1 to saddle 2", "its_parts_by_ωB97M-V_kJ_per_mol": {"energy_in_a_vacuum": 50.0, "the_continuum": 25.6, "zero_point_energy": -11.1, "thermal_enthalpy": -2.9, "minus_T_times_entropy": 6.7}, "the_same_rise_by_the_structures'_B3LYP-D4_kJ_per_mol": 71.1}, "rates": [{"celsius": 25, "barrier_by_ωB97M-V_kJ_per_mol": 68.3, "log10_of_the_rate_per_second_with_1_mol_per_L_of_etchant": {"ωB97M-V": 0.8, "PBE0-D3(BJ)": 2.1, "r²SCAN-D4": 2.2, "LC-ωPBE-D3(BJ)": 1.6, "ωB97M-V in C-PCM": -3.5}}, {"celsius": 80, "barrier_by_ωB97M-V_kJ_per_mol": 69.6, "log10_of_the_rate_per_second_with_1_mol_per_L_of_etchant": {"ωB97M-V": 2.6, "PBE0-D3(BJ)": 3.7, "r²SCAN-D4": 3.8, "LC-ωPBE-D3(BJ)": 3.2, "ωB97M-V in C-PCM": -1.0}}], "net_reaction": {"about": "That bond's reaction with the neutral reagent, between separate molecules in the continuum with no explicit water, each at 1 mol/L but for water, which is pure. Against eight measured equilibria, ωB97M-V's net reactions are 28 kJ/mol (109%) too favourable for the four in which HF replaces a borate's OH, and 6 (47%) off on average for the rest. Against the NBS tables (Wagman et al., J. Phys. Chem. Ref. Data 11, Suppl. 2, 1982), ωB97M-V in SMD hydrates a lone HF 14 kJ/mol (43%) too weakly, and a water 4 kJ/mol (16%) too strongly, which by itself makes the side with HF too high.", "smiles": "F + [OH][Hf]([OH])([OH])[O][Hf]([OH])([OH])[OH] >> [OH][Hf]([OH])([OH])[F] + [OH][Hf]([OH])([OH])[OH]", "free_energy_at_25_C_kJ_per_mol": {"ωB97M-V": -49.7, "PBE0-D3(BJ)": -47.3, "r²SCAN-D4": -50.1, "LC-ωPBE-D3(BJ)": -52.9, "CCSD(T)": -40.8, "ωB97M-V in C-PCM": -46.7}, "energy_without_thermal_terms_by_ωB97M-V_kJ_per_mol": -29.5}, "starts_in_the_search": 9767, "series": ["M(OH)₃–OM(OH)₃, in which what changes is the element M", "Hf(OH)₃ bound to a metal through O, in which what changes is the group that leaves", "Hf(OH)₃–OHf(OH)₃ with each etchant"], "structures_ang": {"the separate cluster": ["O -1.800 1.002 2.934", "Hf -0.548 -0.175 1.911", "O -1.511 -1.560 0.855", "O 0.728 -0.978 3.224", "O 0.408 0.819 0.498", "Hf 0.603 0.547 -1.441", "O 2.437 0.015 -1.981", "O -0.698 -0.933 -1.832", "O 0.066 2.229 -2.377", "H -2.575 1.449 2.565", "H -1.360 -1.530 -0.115", "H 1.362 -1.684 3.034", "H 3.184 -0.222 -1.414", "H -0.691 -1.492 -2.621", "H 0.396 2.512 -3.241"], "the reactants' complex": ["O 2.547 -1.643 -1.819", "Hf 0.864 -1.701 -0.748", "O -0.266 -3.262 -1.279", "O 1.225 -1.918 1.185", "O -0.095 -0.001 -1.086", "Hf -1.054 1.465 -0.229", "O -0.062 1.887 1.519", "O -1.029 3.023 -1.463", "O -2.921 0.965 0.199", "F 1.185 0.317 2.827", "H 3.425 -1.903 -1.509", "H -0.410 -3.556 -2.190", "H 1.244 -1.170 1.816", "H -0.205 2.721 1.992", "H -1.747 3.664 -1.571", "H -3.349 0.105 0.083", "H 0.646 1.008 2.273"], "saddle 1": ["O -0.746 -1.096 -1.834", "Hf -0.793 -1.659 0.131", "O -2.660 -1.790 0.800", "O 0.155 -3.384 0.368", "O 0.097 -0.183 1.045", "Hf 0.903 1.610 0.820", "O -0.425 2.871 0.013", "O 2.614 1.511 -0.206", "O 1.397 2.379 2.584", "F 0.199 1.091 -2.212", "H -1.349 -1.425 -2.517", "H -3.173 -2.606 0.884", "H 0.997 -3.544 0.818", "H -0.693 2.697 -0.903", "H 2.645 1.252 -1.139", "H 1.049 2.108 3.445", "H -0.216 0.167 -2.097"], "intermediate 1": ["O -1.834 1.087 -0.515", "Hf -1.114 1.025 1.374", "O -2.493 0.367 2.662", "O -0.503 2.810 2.006", "O 0.342 -0.256 1.151", "Hf 1.502 -1.125 -0.220", "O -0.170 -0.606 -1.677", "O 1.172 -3.039 -0.755", "O 2.686 0.019 -1.379", "F 3.001 -1.615 0.994", "H -2.183 1.873 -0.959", "H -2.771 -0.555 2.758", "H 0.405 3.144 1.974", "H -0.836 0.087 -1.389", "H 0.428 -3.316 -1.307", "H 2.354 0.575 -2.098", "H 0.014 -0.476 -2.620"], "saddle 2": ["O 0.750 0.936 -3.030", "Hf 0.501 1.351 -1.115", "O 2.222 1.214 -0.097", "O -0.214 3.194 -0.882", "O -0.715 0.058 -0.214", "Hf -0.462 -1.469 1.306", "O -2.434 -0.490 1.231", "O -0.641 -3.204 0.373", "O 1.458 -1.022 1.469", "F -0.793 -1.858 3.225", "H 0.367 0.224 -3.562", "H 3.102 1.199 -0.502", "H -0.632 3.724 -1.576", "H -1.760 0.091 0.352", "H 0.082 -3.761 0.052", "H 1.879 -0.267 1.003", "H -2.709 0.080 1.965"], "intermediate 2": ["O 0.643 -2.581 1.071", "Hf -0.850 -1.366 0.650", "O -2.439 -2.383 0.095", "O -1.213 -0.171 2.185", "O -0.260 -0.085 -0.858", "Hf 1.081 1.702 -0.757", "O 0.444 1.923 1.123", "O 2.619 0.449 -1.140", "O 0.045 2.400 -2.340", "F 2.298 3.285 -0.700", "H 1.260 -2.548 1.817", "H -2.547 -3.337 -0.024", "H -2.056 -0.010 2.635", "H -0.174 1.353 1.619", "H 2.496 -0.510 -1.120", "H -0.897 2.234 -2.484", "H -0.453 -0.357 -1.771"], "saddle 3": ["O -2.142 -0.800 0.307", "Hf -1.056 -0.696 -1.373", "O -1.946 -1.583 -2.899", "O -0.710 1.230 -1.779", "O 0.662 -1.539 -0.871", "Hf 1.457 0.583 1.660", "O 1.303 1.767 0.092", "O 2.122 1.772 3.107", "O -0.259 -0.186 2.235", "F 2.835 -0.817 1.381", "H -3.096 -0.665 0.393", "H -1.624 -2.294 -3.471", "H -0.656 1.619 -2.664", "H 0.635 1.670 -0.623", "H 1.944 1.643 4.050", "H -1.013 -0.411 1.641", "H 1.544 -1.293 -1.184"], "the products' complex": ["O -1.555 0.504 -0.931", "Hf -1.246 -1.220 -0.031", "O -2.843 -2.371 -0.224", "O 0.398 -2.060 -0.823", "O -0.766 -0.858 1.882", "Hf 1.898 1.581 0.071", "O 0.418 2.487 -0.939", "O 2.288 -0.053 -0.950", "O 1.192 1.074 1.833", "F 3.515 2.689 0.304", "H -0.920 1.255 -0.976", "H -3.668 -2.175 -0.690", "H 0.397 -2.758 -1.493", "H 0.058 3.348 -0.681", "H 1.672 -0.826 -0.964", "H 0.484 0.395 1.952", "H -1.322 -1.011 2.659"]}, "run_times": ["search by a learned potential (OrbMol-v2) plus a model of solvation, 4 runs (15 to 17 atoms): 150 to 1,304 s each on 16 vCPUs (AMD EPYC, Intel Xeon).", "convergence of saddles, with the descents to their ends, by B3LYP-D4 in C-PCM water, in PySCF, 3 runs (17 atoms): 495 to 790 s each on 8 vCPUs (AMD EPYC, Intel Xeon).", "relaxation of the lowest candidates by B3LYP-D4 in C-PCM water, in PySCF, 5 runs (15 to 17 atoms): 334 to 621 s each on 8 vCPUs (AMD EPYC, Intel Xeon).", "vibrations by B3LYP-D4 in C-PCM water, in PySCF, 8 runs (15 to 17 atoms): 311 to 521 s each on 16 vCPUs (AMD EPYC, Intel Xeon).", "def2-TZVPD single points in PySCF, in four functionals in SMD water, and in ωB97M-V also in C-PCM and a vacuum, 11 runs (2 to 17 atoms): 11 to 997 s each on 4 vCPUs (AMD EPYC, Intel Xeon).", "search by a learned potential (OrbMol-v2) plus a model of solvation, 3 runs (2 to 9 atoms): 11 to 290 s each on 4 vCPUs (AMD EPYC).", "relaxation of the lowest candidates by B3LYP-D4 in C-PCM water, in PySCF, 3 runs (2 to 9 atoms): 12 to 189 s each on 4 vCPUs (AMD EPYC).", "vibrations by B3LYP-D4 in C-PCM water, in PySCF, 3 runs (2 to 9 atoms): 7 to 174 s each on 4 vCPUs (AMD EPYC)."]}